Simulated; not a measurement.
{"formula": "Nb4InSiC2", "space_group": "P-6m2", "property": "optical response and colour of a metal", "method": {"name": "r²SCAN", "program": "dft", "known_error": "In our tests on 21 metals, its reflectance near 633 nm missed the measured one by 4 percentage points in the median, but by 19 to 28 in copper, TiN and AuAl₂, and in an earlier test by 38 in VN."}, "notes": ["The spectrum is that of independent particles, without local fields or spin–orbit coupling. The free electrons' damping isn't calculated, but taken as 0.1 eV. The transitions between bands are smeared by 0.1 eV, and their lifetimes, which would smooth peaks and dips, are left out.", "A reflectance is a flat surface's at normal incidence, and the colour is that of its mirror reflection in daylight. They and ε are means over polarisations. The film is free-standing and has that mean ε, and the sunlight is AM1.5G. The sphere is far smaller than the wavelength, and a value for a range is a mean over photon energy. The dip is the lowest clear local minimum from 390 to 750 nm, and its place is only rough.", "The lowest plasmon is taken as the first energy at which ε₁ rises through zero with an ε₂ under 2, or under 5 if that zero is sharp. The strongest peak of energy loss can lie far higher. Over 8 eV ε₁ often grazes zero, so the plasmon can be many eV wide, and another zero could have counted. Its energy hasn't been tested against measurement."], "values": {"unscreened_plasma_energy_of_free_electrons_eV": 3.49, "least_unscreened_plasma_energy_over_polarisations_eV": 2.3, "polarisation_of_plasmon_and_onset": "across c", "lowest_plasmon_eV": 18.4, "interband_onset_eV": null, "reflectance_percent": {"450 nm": 47, "550 nm": 50, "633 nm": 51, "650 nm": 50}, "permittivity_at_633_nm": {"ε1": 8.4, "ε2": 22}, "dip_in_reflectance": {"wavelength_nm": 720, "reflectance_percent": 45}, "interband_ε2": {"0.5 eV": 42, "0.75 eV": 47, "1 eV": 37, "1.25 eV": 35, "1.5 eV": 20, "2 eV": 22, "3 eV": 19, "5 eV": 13}, "colour_CIELAB": {"L*": 76, "a*": 0, "b*": 3, "C*": 3}, "sunlight_absorbed_by_an_opaque_piece_percent": 45, "daylight_through_a_10_nm_film_percent": 21, "width_of_hyperbolic_range_eV": 0.0, "absorption_of_a_small_sphere_in_water_um2_per_um3": {"400 to 700 nm": 11, "700 to 1350 nm": 5.4}, "mean_interband_ε2_from_800_to_2500_nm": 38}, "structure": {"cell": {"a": 3.205, "c": 13.383}, "sites": [["Nb", "2g", 0, 0, 0.3581], ["Nb", "2h", "1/3", "2/3", 0.1794], ["In", "1a", 0, 0, 0], ["Si", "1d", "1/3", "2/3", 0.5], ["C", "2i", "2/3", "1/3", 0.2666]], "relaxed_in": "r²SCAN", "starting_structure": "a calculated one from the Open Quantum Materials Database"}, "ground_state": {"method": "r²SCAN", "program": "dft", "energy_above_hull_meV_per_atom": 68, "magnetic_order": "none"}, "notes_on_the_results": {"notes": ["The free electrons' plasma energy is 3.49 eV (4.0 across c and 2.3 along c). The plasmon is given for light polarised across c, where the crystal conducts best. That polarisation's ε₁ first rises through zero at 0.60 eV, but with an ε₂ of 40 that is too damped to count as a plasmon. The lowest zero that is sharp, or has little loss, is the plasmon at 18.40 eV.", "Up to 8 eV, the mean ε₂ of the transitions between bands has local peaks of 50 at 0.7 eV and 22 at 2.0 eV. For light polarised across c, the ε₂ of the transitions between bands is already over 1 at 0.3 eV, the lowest energy that is looked at, so no onset is given. A clear window, in which it stays under 1 just above the plasmon, is looked for only where the plasmon lies under 5 eV.", "At 633 nm, depending on the polarisation, it reflects 53% across c and 48% along c, a contrast of 4 points by the unrounded values.", "Between 0.5 and 5 eV, a small sphere of it in water absorbs with its most prominent peak at 1.60 eV, where its cross-section for each volume is 9.0 μm² per μm³ and ε is 2.7 + 14i for the polarisation that absorbs most. By 5 eV that cross-section has risen further, to 35. The sphere's plasmon needs ε₁ near −3.5 and a small ε₂.", "From 5.37 eV to 6.47 eV, ε₁ is negative for one polarisation and positive for another, and that is the widest of several such stretches. But to count as hyperbolic it has to be larger in size than ε₂ in both, and no such range is 0.05 eV wide. Within that stretch it comes nearest at 5.60 eV, where ε is −2.5 + 10i across c and 2.2 + 11i along c."]}, "run_times": {"this_property": ["r²SCAN single point with independent-particle optics (8 atoms, 784 k-points, 97 bands, k·p interpolation between the k-points): 75 s on 4 vCPUs (AMD EPYC)."]}}